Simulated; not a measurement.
{"formula": "MgTe", "space_group": "P6_3/mmc", "property": "shifts of the vibrations at Γ with pressure", "method": {"name": "harmonic modes at Γ, from force constants by displacements in r²SCAN+rVV10, in cells with 2% less and more volume, with the shape and atoms relaxed", "program": "The DFT code, with our own scripts for the modes and their slopes", "known_error": "In our tests on 14 insulators without moments, half of 62 measured slopes, all under 10 cm⁻¹ per GPa, were met within 0.4, and nine in ten within 1.1."}, "notes": ["A Grüneisen parameter is −d ln ν/d ln V, and a slope is that times the frequency over the bulk modulus, both at zero pressure and 0 K.", "In our tests, two codes' Grüneisen parameters differed by up to 0.15 for lines above 170 cm⁻¹, and mostly by up to 0.4 for those from 90 to 150, and none under 90 was compared. For a line near 90 cm⁻¹ that pressure softens fast, they were −5.9 and −4.4.", "Polar modes are taken at their transverse frequencies.", "The values leave out spin–orbit coupling.", "The remaining notes are on the crystal's structure and ground state.", "The gap in r²SCAN+rVV10 is typically 20 to 30% too narrow, by our tests.", "With spin–orbit coupling a gap in r²SCAN+rVV10 is usually too narrow, so it needn't be nearer the real one than the gap without."], "caution": "The crystal's structure or ground state is in some doubt; see the notes after the results.", "values": {"highest_mode_slope_cm-1_per_GPa": 6.1, "highest_mode_gruneisen_parameter": 1.02, "least_gruneisen_parameter_of_modes_from_50_cm-1": 1.02, "modes": [{"frequency_cm-1": 95, "symmetry": "E2g", "allowed_in": "Raman", "gruneisen_parameter": 1.7, "slope_cm-1_per_GPa": 3.1, "kinetic_energy_and_motion": "Te 100%"}, {"frequency_cm-1": 126, "symmetry": "B1g", "allowed_in": "neither Raman nor infrared", "gruneisen_parameter": 1.3, "slope_cm-1_per_GPa": 3.2, "kinetic_energy_and_motion": "Te 100%"}, {"frequency_cm-1": 147, "symmetry": "E2u", "allowed_in": "neither Raman nor infrared", "gruneisen_parameter": 3.1, "slope_cm-1_per_GPa": 8.7, "kinetic_energy_and_motion": "Mg 100%; stretches Mg–Te"}, {"frequency_cm-1": 160, "symmetry": "A2u", "allowed_in": "infrared", "gruneisen_parameter": 3.3, "slope_cm-1_per_GPa": 10.2, "kinetic_energy_and_motion": "Mg 84%, Te 16%; stretches Mg–Te"}, {"frequency_cm-1": 183, "symmetry": "E1u", "allowed_in": "infrared", "gruneisen_parameter": 2.5, "slope_cm-1_per_GPa": 8.8, "kinetic_energy_and_motion": "Mg 84%, Te 16%; stretches Mg–Te"}, {"frequency_cm-1": 311, "symmetry": "B2u", "allowed_in": "neither Raman nor infrared", "gruneisen_parameter": 1.02, "slope_cm-1_per_GPa": 6.1, "kinetic_energy_and_motion": "Mg 100%; stretches Mg–Te"}], "bulk_modulus_GPa": 52, "percent_change_of_axes_for_1_percent_of_volume": {"a": 0.34, "c": 0.32}}, "structure": {"cell": {"a": 4.191, "c": 6.839}, "sites": [["Mg", "2a", 0, 0, 0], ["Te", "2c", "1/3", "2/3", 0.25]], "relaxed_in": "r²SCAN+rVV10", "starting_structure": "a calculated one from the Open Quantum Materials Database"}, "ground_state": {"method": "r²SCAN+rVV10", "program": "dft", "energy_above_hull_meV_per_atom": 23, "magnetic_order": "none"}, "notes_on_the_results": {"notes": ["A separate calculation of its harmonic spectrum, by frozen waves, found no imaginary mode at its own wavevectors.", "The remaining notes are on the crystal's structure and ground state.", "The crystal lies 23 meV per atom above another structure of this formula, a measured one (COD 1538744) in space group P6_3mc."]}, "run_times": {"this_property": ["r²SCAN+rVV10 relaxation in a fixed cell, 5 runs (4 atoms, 486 k-points, 1 step): 6 to 7 s each on 4 vCPUs (AMD EPYC), summing to 31 s.", "r²SCAN+rVV10 finite-difference Γ-point phonons with their ground state, 3 runs (4 atoms, 196 k-points): 25 to 28 s each on 4 vCPUs (AMD EPYC), summing to 78 s.", "Together these used 7.3 vCPU-minutes."]}}